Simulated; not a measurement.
{"formula": "BaCa3Pd", "space_group": "Cm", "property": "orbital make-up of the electronic states", "method": {"name": "r²SCAN, with Löwdin's projections of the states", "program": "our DFT code", "known_error": "In our tests on 61 crystals, our DFT code and VASP agreed within 0.05 eV on a centre and 1 point on a share nine times in ten, but another choice of orbitals often changes a share by 10 to 60% of itself, and typically moves a centre by 0.1 eV, or by 0.3 for an early metal's d and 0.7 for a metal's p."}, "notes": ["Our DFT code projects the states on free atoms' orbitals, made orthogonal by Löwdin's method, and our own script averages over energy, so counts and shares are approximate.", "A shell's centre is the mean energy of the middle 80% of its filled states, over all its element's atoms, and its marks are the means around their 10% and 90% points. Its count includes its share of the bonds, so a formally empty shell has one too.", "Energies are from the Fermi level, and states are counted down to −12 eV, or −17 for Ba 5p. A shell may have gaps between its marks, so its centre is a mean and needn't be a level. Weight in a distant band can pull a mark far out, and the centre too.", "Densities of states are of both spins, and are converged to about 5%, except beside narrow peaks and in dips. Those at the Fermi level are averaged over about 0.1 eV, so beside a steep edge they take in its tail.", "The rest of the states lies in shells that aren't named, such as most elements' outer s, or in no orbital, as between the atoms. Most metals' empty p shells aren't projected on, so their neighbours' counts and shares take in part of that weight.", "The empty d shells of Ba and Ca are projected on for the shares, and not for the counts.", "The d shells of Ba and Ca are wide enough to take in part of the neighbours' states, so their weight at the Fermi level can be too high.", "These states are calculated without spin–orbit coupling, which would split Ba 5p.", "The remaining notes are on the crystal's structure and ground state.", "r²SCAN can give a metal moments that are too large, or that the real one lacks, and can choose the wrong order."], "caution": "The crystal's structure or ground state is in some doubt; see the notes after the results.", "values": {"filled_shells": {"Ba 5p": {"electrons_per_atom": 6.0, "centre_eV": -14.59, "lower_mark_eV": -14.8, "upper_mark_eV": -14.4}, "Pd 4d": {"electrons_per_atom": 9.7, "centre_eV": -3.16, "lower_mark_eV": -3.3, "upper_mark_eV": -3.0}}, "states_at_the_fermi_level_per_eV_per_atom": 0.69, "mean_states_per_eV_per_atom_in_ranges_from_the_fermi_level": {"−1.5 to 0 eV": 0.64, "−0.3 to 0 eV": 0.64, "0 to 0.3 eV": 0.82, "0 to 1.5 eV": 1.15}, "shares_at_the_fermi_level_percent": {"Ca 3d": 38, "Ba 5d": 29, "Pd 4d": 1, "the rest": 32}, "states_at_the_fermi_level_per_eV_per_atom_of_its_element": {"Ba 5d": 1.01, "Ca 3d": 0.43, "Pd 4d": 0.042}}, "structure": {"cell": {"a": 14.268, "b": 8.313, "c": 7.12, "beta": 108.62}, "sites": [["Ba", "2a", 0, 0, 0], ["Ba", "2a", 0.2542, 0, 0.5426], ["Ca", "2a", 0.5069, 0, 0.0268], ["Ca", "2a", 0.745, 0, 0.5135], ["Ca", "4b", 0.2545, 0.2697, 0.0325], ["Ca", "4b", 0.5029, 0.2389, 0.5154], ["Pd", "2a", 0.6241, 0, 0.7694], ["Pd", "2a", 0.8846, 0, 0.3018]], "relaxed_in": "r²SCAN", "starting_structure": "a calculated one from the Alexandria database"}, "ground_state": {"method": "r²SCAN", "program": "our DFT code", "energy_above_hull_meV_per_atom": 37, "magnetic_order": "ferromagnetic", "kind_of_order_is_decided_in_this_method": false}, "notes_on_the_results": {"notes": ["Within 1.5 eV of the Fermi level the density of states, per eV and atom and averaged over about 0.1 eV, is highest (1.59) at the upper end of that range. Within 1.5 eV of the Fermi level it is lowest (0.42) at the lower end of that range.", "The remaining notes are on the crystal's structure and ground state.", "The magnetic order is undecided, since no order with opposed spins was tried."]}, "run_times": {"this_property": ["Our DFT code, r²SCAN single point with density of states, 4 runs (10 atoms, 150 k-points, 10×10×10 k-mesh for the density of states, spin-polarised): 5.9 to 12 min each on 16 vCPUs (Intel Xeon), summing to 37 min.", "Of these, the runs added for the analysis of the shells (methods run: r²SCAN) used 5.5 vCPU-hours.", "Of these, the runs added for the analysis of the Fermi level (methods run: r²SCAN) used 4.3 vCPU-hours.", "A calculation may also rest on runs that weren't added for it."]}}